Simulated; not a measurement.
{"series": "dissociative adsorption, as the crystal changes (reaction: B₂H₆(g) → BH₃* + BH₃(g); face: (001)-2×1; cover of the other sites: H; strain: that of growth on Ge; at the two atoms of one dimer (bare Ge and bare Ge))", "what_changes": "the crystal", "about": "These values are gathered from the members' own records, and the series may have further members that aren't given here. A pair of members is compared in the methods that have both. The methods disagree on it if two put it in opposite orders, each by more than any stated margin, and it's otherwise too close to tell if one is within that margin. Signs are counted likewise. A percentage is null where the mean size is within the margin. Agreement between methods doesn't show that they're right.", "quantities": [{"quantity": "the adsorption energy, in eV", "methods_and_checks": [{"for": ["Ge"], "about": "Plane-wave PAW DFT on slabs in the DFT code, with no zero-point terms. A learned potential proposed the structures, r²SCAN+rVV10 converged them, and any other method is a single point on those. This sort of step missed our check against measurements. Against 3 measured activation energies of hydrides' and HCl's sticking on Si(001) and Ge(001), with zero-point terms added and the lowest of our mechanisms for each, r²SCAN+rVV10 was off by 0.33 eV on average (98% of their mean size), and too low in each. On the same structures the error was 0.26 eV (77%) in HSE06-D3(BJ), 0.21 eV (62%) in rev-vdW-DF2, 0.19 eV (57%) in RPBE. An apparent activation energy of sticking is only a rough measure of the saddle's energy from the gas. RPBE has no dispersion term, so can put a state that dispersion binds, as it does a large adsorbed molecule, far too high. The methods' agreement is therefore also counted without it. A value “on a cluster” is a hybrid's on the slab, corrected to the named method on a cluster that is cut from it, and so isn't independent of that hybrid's."}, {"for": ["Ge₀.₈₇₅Sn₀.₁₂₅"], "about": "Plane-wave PAW DFT on slabs in the DFT code, with no zero-point terms. A learned potential proposed the structures, r²SCAN+rVV10 converged them, and any other method is a single point on those. This sort of step missed our check against measurements. Against 3 measured activation energies of hydrides' and HCl's sticking on Si(001) and Ge(001), with zero-point terms added and the lowest of our mechanisms for each, r²SCAN+rVV10 was off by 0.33 eV on average (98% of their mean size), and too low in each. On the same structures the error was 0.26 eV (77%) in HSE06-D3(BJ), 0.21 eV (62%) in rev-vdW-DF2, 0.19 eV (57%) in RPBE. An apparent activation energy of sticking is only a rough measure of the saddle's energy from the gas. RPBE has no dispersion term, so can put a state that dispersion binds, as it does a large adsorbed molecule, far too high. The methods' agreement is therefore also counted without it."}], "members": [{"member": "Ge", "r²SCAN+rVV10": -0.31, "HSE06-D3(BJ)": -0.41, "rev-vdW-DF2": -0.3, "RPBE": 0.19, "ωB97M-V on a cluster": -0.4}, {"member": "Ge₀.₈₇₅Sn₀.₁₂₅", "note": "Its own record lists a doubt. ", "r²SCAN+rVV10": -0.28, "HSE06-D3(BJ)": -0.39, "rev-vdW-DF2": -0.27, "RPBE": 0.2}], "agreement": {"margin": 0.03, "all methods but RPBE and ωB97M-V on a cluster": {"on_each_member's_sign": {"agree": 2, "disagree": 0}, "on_each_pair's_order": {"agree": 0, "disagree": 0, "too_close_to_tell": 1}}, "all methods": {"on_each_member's_sign": {"agree": 0, "disagree": 2}, "on_each_pair's_order": {"agree": 0, "disagree": 0, "too_close_to_tell": 1}}, "HSE06-D3(BJ) against r²SCAN+rVV10": {"on_each_member's_sign": {"agree": 2, "disagree": 0}, "on_each_pair's_order": {"agree": 0, "disagree": 0, "too_close_to_tell": 1}, "mean_difference": -0.105, "mean_absolute_difference_as_percent_of_the_mean_size": 35.6, "mean_absolute_difference_in_changes_between_members_as_percent_of_their_mean_size": null}, "rev-vdW-DF2 against r²SCAN+rVV10": {"on_each_member's_sign": {"agree": 2, "disagree": 0}, "on_each_pair's_order": {"agree": 0, "disagree": 0, "too_close_to_tell": 1}, "mean_difference": 0.01, "mean_absolute_difference_as_percent_of_the_mean_size": 3.4, "mean_absolute_difference_in_changes_between_members_as_percent_of_their_mean_size": null}, "RPBE against r²SCAN+rVV10": {"on_each_member's_sign": {"agree": 0, "disagree": 2}, "on_each_pair's_order": {"agree": 0, "disagree": 0, "too_close_to_tell": 1}, "mean_difference": 0.49, "mean_absolute_difference_as_percent_of_the_mean_size": 166.1, "mean_absolute_difference_in_changes_between_members_as_percent_of_their_mean_size": null}}}, {"quantity": "the reaction energy, in eV", "methods_and_checks": [{"for": ["Ge"], "about": "Plane-wave PAW DFT on slabs in the DFT code, with no zero-point terms. A learned potential proposed the structures, r²SCAN+rVV10 converged them, and any other method is a single point on those. This sort of step missed our check against measurements. Against 3 measured activation energies of hydrides' and HCl's sticking on Si(001) and Ge(001), with zero-point terms added and the lowest of our mechanisms for each, r²SCAN+rVV10 was off by 0.33 eV on average (98% of their mean size), and too low in each. On the same structures the error was 0.26 eV (77%) in HSE06-D3(BJ), 0.21 eV (62%) in rev-vdW-DF2, 0.19 eV (57%) in RPBE. An apparent activation energy of sticking is only a rough measure of the saddle's energy from the gas. RPBE has no dispersion term, so can put a state that dispersion binds, as it does a large adsorbed molecule, far too high. The methods' agreement is therefore also counted without it. A value “on a cluster” is a hybrid's on the slab, corrected to the named method on a cluster that is cut from it, and so isn't independent of that hybrid's."}, {"for": ["Ge₀.₈₇₅Sn₀.₁₂₅"], "about": "Plane-wave PAW DFT on slabs in the DFT code, with no zero-point terms. A learned potential proposed the structures, r²SCAN+rVV10 converged them, and any other method is a single point on those. This sort of step missed our check against measurements. Against 3 measured activation energies of hydrides' and HCl's sticking on Si(001) and Ge(001), with zero-point terms added and the lowest of our mechanisms for each, r²SCAN+rVV10 was off by 0.33 eV on average (98% of their mean size), and too low in each. On the same structures the error was 0.26 eV (77%) in HSE06-D3(BJ), 0.21 eV (62%) in rev-vdW-DF2, 0.19 eV (57%) in RPBE. An apparent activation energy of sticking is only a rough measure of the saddle's energy from the gas. RPBE has no dispersion term, so can put a state that dispersion binds, as it does a large adsorbed molecule, far too high. The methods' agreement is therefore also counted without it."}], "members": [{"member": "Ge", "r²SCAN+rVV10": 0.58, "HSE06-D3(BJ)": 0.63, "rev-vdW-DF2": 0.8, "RPBE": 0.99, "ωB97M-V on a cluster": 0.53}, {"member": "Ge₀.₈₇₅Sn₀.₁₂₅", "note": "Its own record lists a doubt. ", "r²SCAN+rVV10": 0.66, "HSE06-D3(BJ)": 0.69, "rev-vdW-DF2": 0.88, "RPBE": 1.09}], "agreement": {"margin": 0.03, "all methods but RPBE and ωB97M-V on a cluster": {"on_each_member's_sign": {"agree": 2, "disagree": 0}, "on_each_pair's_order": {"agree": 1, "disagree": 0}}, "all methods": {"on_each_member's_sign": {"agree": 2, "disagree": 0}, "on_each_pair's_order": {"agree": 1, "disagree": 0}}, "HSE06-D3(BJ) against r²SCAN+rVV10": {"on_each_member's_sign": {"agree": 2, "disagree": 0}, "on_each_pair's_order": {"agree": 1, "disagree": 0}, "mean_difference": 0.04, "mean_absolute_difference_as_percent_of_the_mean_size": 6.5, "mean_absolute_difference_in_changes_between_members_as_percent_of_their_mean_size": 25.0}, "rev-vdW-DF2 against r²SCAN+rVV10": {"on_each_member's_sign": {"agree": 2, "disagree": 0}, "on_each_pair's_order": {"agree": 1, "disagree": 0}, "mean_difference": 0.22, "mean_absolute_difference_as_percent_of_the_mean_size": 35.5, "mean_absolute_difference_in_changes_between_members_as_percent_of_their_mean_size": 0.0}, "RPBE against r²SCAN+rVV10": {"on_each_member's_sign": {"agree": 2, "disagree": 0}, "on_each_pair's_order": {"agree": 1, "disagree": 0}, "mean_difference": 0.42, "mean_absolute_difference_as_percent_of_the_mean_size": 67.7, "mean_absolute_difference_in_changes_between_members_as_percent_of_their_mean_size": 25.0}}}]}